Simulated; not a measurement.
{"formula": "HoNiGe2", "space_group": "Cmcm", "property": "Bader charges", "method": {"name": "r²SCAN, with Bader's analysis of the density", "program": "our DFT code", "known_error": "In our tests on ten compounds of lanthanides with 4f in the core, our DFT code's charge on the lanthanide was 0.03 to 0.08 e higher than VASP's, and no other element's differed by more."}, "notes": ["Sites are numbered by element in the order of the structure's list, and are given only where an element's atoms differ by 0.05 e or more.", "A Bader charge is not an oxidation state: in a salt it's usually smaller, and in an alloy it also counts how the atoms share the space.", "Our own script averages the atoms' charges, and gives any maximum of the density on a bond between two like atoms of a non-metal or metalloid to those atoms.", "Electrons between the atoms, as in an electride, count as an atom's unless the density has a maximum there.", "The remaining notes are on the crystal's structure and ground state.", "Ho is calculated as trivalent, with its 4f electrons held in the core, so their moment and levels are left out. Its PAW file is pslibrary's, regenerated with an added f projector that was set by agreement with VASP."], "values": {"mean_charges_e": {"Ho": 1.63, "Ni": -0.59, "Ge": -0.52}, "charges_of_unlike_sites_e": {"Ge1": -0.81, "Ge2": -0.24}, "mean_basin_volumes_Å3": {"Ho": 16.3, "Ni": 14.2, "Ge": 19.4}}, "structure": {"cell": {"a": 4.05, "b": 16.658, "c": 4.107}, "sites": [["Ho", "4c", 0, 0.1082, 0.25], ["Ni", "4c", 0, 0.322, 0.25], ["Ge", "4c", 0, 0.4585, 0.25], ["Ge", "4c", 0, 0.7489, 0.25]], "relaxed_in": "r²SCAN", "starting_structure": "a calculated one from the Materials Project"}, "ground_state": {"method": "r²SCAN", "program": "our DFT code", "energy_above_hull_meV_per_atom": 0, "magnetic_order_without_4f_moments": "none"}, "run_times": {"this_property": ["Our DFT code, r²SCAN single point with Bader charges (8 atoms, 576 k-points): 43 s on 4 vCPUs (AMD EPYC)."]}}